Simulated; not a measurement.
{"formula": "Cr7C3", "space_group": "Pnma", "property": "magnetic ground state among collinear orders", "method": {"name": "r²SCAN", "program": "dft", "known_error": "On metals of V to Ni other than oxides and halides in our tests, it told rightly whether a magnet has a net moment or is an antiferromagnet in 82 of 96, made strong magnets' net moments 14% too large on average, and gave moments to 13 of 22 that have no magnetic order."}, "notes": ["The moments are spins alone, and a site's is that within a sphere whose radius is about 0.4 of its atom's shortest bond.", "A label such as Cr1 counts that element's sites, in the structure's order.", "r²SCAN puts the magnetic metals Cr, Fe and Co too low in energy beside many of their compounds, so one that has been made can seem unstable, most of all where that element is among its competing phases.", "r²SCAN can give a metal moments that are too large, or that the real one lacks, and can choose the wrong order."], "caution": "Some of these results are doubtful; see the notes after them.", "values": {"magnetic_order": "antiferromagnetic", "kind_of_order_is_decided_in_this_method": true, "net_moment_μB_per_formula_unit": 0.0, "site_moments_μB": {"Cr1": [0.93, -0.93], "Cr2": [0.97, -0.97], "Cr4": [1.34, -1.34, 1.0, -1.0], "Cr5": [0.81, -0.81, 0.71, -0.71]}, "list_of_orders": [{"order": "spins opposed in none of the Cr5–Cr5 pairs at 2.44 Å, half of the Cr1–Cr5 pairs at 2.50 Å and half of the Cr1–Cr4 pairs at 2.59 Å (0.2 to 1.3 μB on only 5/7 of the Cr)", "energy_meV_per_magnetic_atom": -16.6}, {"order": "the ground state's order (spins opposed in half of the Cr5–Cr5 pairs at 2.44 Å, all of the Cr1–Cr5 pairs at 2.50 Å and half of the Cr1–Cr4 pairs at 2.59 Å)", "energy_meV_per_magnetic_atom": -14.7}, {"order": "spins opposed in none of the Cr5–Cr5 pairs at 2.44 Å, all of the Cr1–Cr5 pairs at 2.50 Å, all of the Cr2–Cr3 pairs at 2.52 Å and all of the Cr1–Cr4 pairs at 2.59 Å (0.3 to 0.8 μB on Cr)", "energy_meV_per_magnetic_atom": -4.5}, {"order": "spins opposed in all of the Cr5–Cr5 pairs at 2.44 Å, all of the Cr1–Cr5 pairs at 2.50 Å and all of the Cr1–Cr4 pairs at 2.59 Å (0.2 to 0.9 μB on only 6/7 of the Cr)", "energy_meV_per_magnetic_atom": -3.6}, {"order": "no moments", "energy_meV_per_magnetic_atom": 0}]}, "structure": {"cell": {"a": 4.514, "b": 6.964, "c": 11.966}, "sites": [["Cr", "4c", 0.0522, 0.25, 0.1233], ["Cr", "4c", 0.2567, 0.25, 0.7029], ["Cr", "4c", 0.2678, 0.25, 0.9159], ["Cr", "8d", 0.0534, 0.0649, 0.3107], ["Cr", "8d", 0.251, 0.0646, 0.5189], ["C", "4c", 0.465, 0.25, 0.0629], ["C", "8d", 0.0374, 0.0328, 0.8476]], "relaxed_in": "r²SCAN", "starting_structure": "a measured one from the Crystallography Open Database"}, "ground_state": {"method": "r²SCAN", "program": "dft", "energy_above_hull_meV_per_atom": 76}, "notes_on_the_results": {"notes": ["By their coarse meshes of k-points, the list's energies can be several meV off.", "Spins are opposed in half of the Cr5–Cr5 pairs at 2.46 Å and in half at 2.48 Å.", "This is the lowest state found from 105 collinear starts. The list's distances and energies, per magnetic atom, are from rougher runs with fewer k-points, on one structure close to the final one. With the two compared states relaxed and with the full k-points, this state lies 8.5 meV per magnetic atom below the state that parallel spins led to. The order that is lowest in the list has no final run to set against this one, so the pattern of the opposed spins is in doubt. Some spins of a parallel start turned over by themselves, so there is no relaxed parallel state to compare with. The list leaves out further states, from −1.5 up. The atoms that count as magnetic here are 6/7 of the Cr.", "In its magnetic order, a distortion shifts atoms by up to 0.02 Å, which is averaged out in the structure that is given."]}}